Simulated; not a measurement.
{"film": "amorphous In–Ga–Zn oxide (In:Ga:Zn = 2:1:2)", "defect": "one added H", "method": "Plane-wave PAW DFT in VASP 6.6.1, with the potentials In_d, Ga_d_GW, Zn, O and H, at 450 eV, in a periodic amorphous cell of about 72 metal atoms, made self-consistent at the one k-point (¼, ¼, ¼). Each run begins with a rough one in PBEsol, which in a charged cell gives a BRMIX warning, as it starts from neutral atoms. Every run is a single point at a structure that r²SCAN relaxed in our DFT code, in a cell that a learned potential had quenched. A defect's structure is a minimum from a search about one site. It needn't be the lowest there, nor its charge the stable one. The cell has one defect for about 100 O, and a uniform background cancels any charge. Its O are matched to the perfect film's by the least movement, which also names any vacant site, and a distance from the defect is from the nearest of that site and its H. r²SCAN and LAK are meta-GGAs, and HSE06 is a screened hybrid. A quadrupole coupling, as NMR sees it, is C_Q = eQV_zz/h, where V_zz is the largest principal value in size of the electric field gradient at the nucleus, with the atoms at rest and no spin. η is that tensor's asymmetry, from 0 to 1, and near 1 the sign of C_Q means little. Q is 2.85783 for ²H, −25.58 for ¹⁷O, 772 for ¹¹⁵In, 107 for ⁷¹Ga and 122 for ⁶⁷Zn, in mb (Pyykkö, Mol. Phys. 116, 1328, 2018), the last good to 8%. The cores are frozen, so their polarisation is left out. The atoms described are any H, any hydroxyl's O, the nearest metal to any H on metal and, where electrons are trapped, the nearby metal or pair of metals whose spheres gain most s electrons in r²SCAN. Beside an H, those must also match the metals that hold the electrons in our DFT code. If that leaves no O or no metal, the most changed one is added, which is that within 4 Å whose 1s level the defect moves most, up or down. In, Ga and Zn count as bonded to O within 2.65, 2.35 and 2.5 Å, and to H within 2.45, 2.2 and 2.25, and H to O within 1.3.", "film's_making": "The film is modelled by 7 cubic, periodic and stoichiometric cells of 161 atoms, with no surface and no hydrogen of their own. A learned potential cooled each from a melt, at 10 K/ps from 1,900 to 700 K, at no pressure. 1 more of this film's cells was dropped for beginning to crystallise. r²SCAN relaxed the cells to zero pressure, though a cube keeps a shear stress of about 1 GPa, and aged them: it put a vacancy (neutral, and +2) or a proton at each O, or a hydride beside each metal atom, relaxed, undid that and relaxed again, and kept any form that was over 0.04 eV lower with no O–O or metal–metal bond. A wider search can still find lower ones. A sputtered or ALD film isn't made so, and its structure may differ.", "known_errors": "Against PySCF's r²SCAN with all electrons in 11 small molecules, the gradients at In, Ga and Zn were on average 10 to 12% too small with the usual potentials, and 2 to 4% with semicore ones, which free the next s and p shells. With either they were about 4% too small at O, and 3% too large at H. In four cells of amorphous InGaZnO₄, semicore potentials raised In's by 10%, Ga's by 9% and Zn's by 4%. No value here is corrected for that. In five defects' cells with the usual potentials, a cutoff of 600 eV or four k-points moved an element's in r²SCAN by under 1% on average. No larger cell was tried, and no second code has repeated a film.", "lab_check": "Against seven measured couplings of Zn, Ga and O in crystalline oxides and hydroxides, r²SCAN's median miss was 20%, which misses our bar of 15%, LAK's 20% and HSE06's 18%. r²SCAN's were 20 to 26% too small at three Ga, 43% at the one Zn, and up to 17% too large at three O. With semicore potentials, which we tried afterwards, its median miss was 18%. We found none at In or H, or in a film.", "series": "Quadrupole couplings: added H atoms in amorphous In–Ga–Zn oxide (In:Ga:Zn = 2:1:2)", "cell": {"name": "cell 4, site 93", "atoms_with_no_defect": "In28 Ga14 Zn28 O91", "side_Å": 12.72, "film's_density_g/cm³": 6.03}, "charge": "−1", "hydrogen_is": "a hydroxyl", "atoms_within_4_Å_of_the_defect_or_described_below,_by_their_numbers_in_this_cell,_xyz_in_Å": "H 161: 0.00 0.00 0.00; O 70: 0.58 -0.46 -0.65; O 93: -1.01 0.10 1.40; O 141: -1.20 1.00 -2.06; Zn 43: 0.40 -0.40 2.53; In 19: -1.73 -1.84 0.87; In 13: 2.67 -0.24 -0.40; O 77: 2.22 -0.35 1.67; In 22: 0.17 -0.37 -2.81; Zn 46: 0.88 -2.68 -1.01; O 75: -0.15 -3.13 0.61; O 108: -3.08 -0.81 -0.32; Zn 68: -1.81 1.61 2.22; Ga 31: -2.76 0.14 -1.81; Zn 63: 0.03 3.46 0.65; O 104: -0.25 -2.41 -2.57; O 129: 2.23 -0.27 -2.80; In 16: -0.68 3.01 -1.95; O 71: 2.75 -2.33 -0.86; Zn 48: 1.81 3.16 -0.96; O 127: 3.23 1.81 -1.05", "about_this_form": ["Its H is bonded as at charge +1, and metals nearby trap the two further electrons. Except in Ga-rich films with no In, such forms nearly always lie over their site's form at +1 in HSE06, even with the Fermi level at the conduction edge.", "The film doesn't go back once this defect is undone, so its changes include a lasting rearrangement."], "nuclei": [{"nucleus": "²H of atom 161", "is": "a hydroxyl's H", "neighbours_(and_how_many_O_each_metal_has)": "nearest O at 0.987 and 1.73 Å; its O has In at 2.12 Å (6 O), In at 2.20 Å (5 O), Zn at 2.27 Å (5 O)", "C_Q_MHz": {"r²SCAN": 0.223, "LAK": 0.221, "HSE06": 0.223}, "η": {"r²SCAN": 0.05, "LAK": 0.05, "HSE06": 0.05}}, {"nucleus": "¹⁷O of atom 70", "is": "a hydroxyl's O", "neighbours_(and_how_many_O_each_metal_has)": "In at 2.12 Å (6 O), In at 2.20 Å (5 O), Zn at 2.27 Å (5 O); H at 0.987 Å", "from_the_defect_Å": 0.99, "in_the_perfect_film": "Zn at 1.86 Å (4 O), Zn at 1.90 Å (4 O), In at 2.13 Å (6 O)", "moved_from_there_Å": 3.09, "in_the_perfect_film_in_r²SCAN": {"C_Q_MHz": -3.37, "η": 0.82}, "C_Q_MHz": {"r²SCAN": -5.45, "LAK": -5.64, "HSE06": -5.5}, "η": {"r²SCAN": 0.66, "LAK": 0.6, "HSE06": 0.67}}, {"nucleus": "⁶⁷Zn of atom 63", "is": "a metal with a share of the trapped electrons", "neighbours": "O at 1.97, 1.99 and 2.43 Å; nearest metal Zn at 2.42 Å", "from_the_defect_Å": 3.52, "in_the_perfect_film": "O at 1.86, 2.02, 2.05 and 2.11 Å; nearest metal Ga at 2.76 Å", "moved_from_there_Å": 1.25, "s_electrons_gained_in_r²SCAN": 0.12, "in_the_perfect_film_in_r²SCAN": {"C_Q_MHz": -24.4, "η": 0.64}, "C_Q_MHz": {"r²SCAN": 31.6, "LAK": 32.4, "HSE06": 32.8}, "η": {"r²SCAN": 0.85, "LAK": 0.87, "HSE06": 0.91}}, {"nucleus": "⁶⁷Zn of atom 48", "is": "a metal with a share of the trapped electrons", "neighbours": "O at 1.96, 1.99 and 2.30 Å; nearest metal Zn at 2.42 Å", "from_the_defect_Å": 3.77, "in_the_perfect_film": "O at 1.90, 1.91, 1.98 and 2.08 Å; nearest metal Zn at 2.70 Å", "moved_from_there_Å": 0.53, "s_electrons_gained_in_r²SCAN": 0.07, "in_the_perfect_film_in_r²SCAN": {"C_Q_MHz": 18.4, "η": 0.72}, "C_Q_MHz": {"r²SCAN": 28.3, "LAK": 29.2, "HSE06": 29.2}, "η": {"r²SCAN": 0.43, "LAK": 0.45, "HSE06": 0.48}}], "other_atoms_within_4_Å": {"columns": "the atom (and its neighbours), its distance from the defect in Å, C_Q in MHz in the perfect film in r²SCAN, the same here in r²SCAN, LAK and HSE06, and η here in r²SCAN", "rows": ["O 93 (InZn2) 1.73 5.26 3.21 3.01 -3.34 0.99", "O 141 (In2Ga) 2.59 4.81 5.20 4.83 5.44 0.51", "Zn 43 (4 O) 2.59 -24.6 -18.7 -18.9 -19.8 0.59", "In 19 (5 O) 2.68 -190 -194 -193 -207 0.39", "In 13 (6 O, was 5 O) 2.71 168 -140 -136 -145 0.32", "O 77 (In3Zn) 2.80 -3.32 2.74 2.64 2.87 0.37", "In 22 (5 O, was 4 O) 2.84 -170 133 130 139 0.87", "Zn 46 (5 O, was 4 O) 3.00 29.1 28.5 29.0 29.3 0.47", "O 75 (In2Zn) 3.19 -5.37 -5.25 -4.93 -5.55 0.97", "O 108 (In2Ga) 3.20 5.19 5.35 4.94 5.57 0.53", "Zn 68 (4 O) 3.28 30.3 31.4 32.1 31.9 0.48", "Ga 31 (4 O) 3.31 -13.3 -16.8 -16.8 -17.5 0.55", "O 104 (In2Zn) 3.53 5.50 -5.10 -4.67 -5.48 0.96", "O 129 (In2Zn2) 3.59 3.41 -2.29 -2.22 -2.34 0.66", "In 16 (5 O, was 6 O) 3.65 75 98 94 103 0.86", "O 71 (In2Zn2, was InZn2) 3.71 4.68 3.96 3.68 4.17 0.41", "O 127 (InGaZn2) 3.85 3.36 -2.37 -2.23 -2.51 0.86"]}, "run_times": ["r²SCAN ground state, with core levels and field gradients, in VASP, 2 runs (161 to 162 atoms): 536 to 863 s each on 16 vCPUs (Intel Xeon).", "LAK ground state, with core levels and field gradients, in VASP (162 atoms): 1,214 s on 16 vCPUs (AMD EPYC).", "HSE06 ground state, with core levels and field gradients, in VASP (162 atoms): 4,346 s on 16 vCPUs (AMD EPYC)."]}